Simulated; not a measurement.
{"formula": "NaLiBa2Cl6", "space_group": "P2_1/c", "property": "Bader charges", "method": {"name": "r²SCAN+rVV10, with Bader's analysis of the density", "program": "our DFT code", "known_error": "In our tests on over 100 crystals, our DFT code's and VASP's mean charges of an element differed by 0.01 e in the median, and by about 0.3 e at most, in perchlorates, where our DFT code's match a calculation with all the electrons."}, "notes": ["A Bader charge is not an oxidation state: in a salt it's usually smaller, and in an alloy it also counts how the atoms share the space.", "Our own script averages the atoms' charges, and gives any maximum of the density on a bond between two like atoms of a non-metal or metalloid to those atoms.", "The remaining notes are on the crystal's structure and ground state.", "The gap of a halide in r²SCAN+rVV10 is typically 25 to 35% too narrow, by our tests."], "values": {"mean_charges_e": {"Na": 0.87, "Li": 0.91, "Ba": 1.62, "Cl": -0.84}, "mean_basin_volumes_Å3": {"Na": 8.4, "Li": 3.6, "Ba": 26.1, "Cl": 31.7}}, "structure": {"cell": {"a": 6.729, "b": 7.693, "c": 11.922, "beta": 124.36}, "sites": [["Na", "2a", 0, 0, 0], ["Li", "2d", 0.5, 0, 0.5], ["Ba", "4e", 0.2839, 0.0982, 0.75], ["Cl", "4e", 0.1665, 0.0187, 0.2607], ["Cl", "4e", 0.2304, 0.6818, 0.0481], ["Cl", "4e", 0.3805, 0.1926, 0.0507]], "relaxed_in": "r²SCAN+rVV10", "starting_structure": "a calculated one from the Alexandria database"}, "ground_state": {"method": "r²SCAN+rVV10", "program": "our DFT code", "energy_above_hull_meV_per_atom": 20, "magnetic_order": "none"}, "run_times": {"this_property": ["Our DFT code, r²SCAN+rVV10 single point with Bader charges (20 atoms, 72 k-points): 27 s on 16 vCPUs (Intel Xeon)."]}}